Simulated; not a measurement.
{"formula": "Ba2MgMo4O10(SeO3)4", "space_group": "P1", "property": "band gap", "method": {"name": "HSE06, without phonons or spin–orbit coupling", "program": "dft", "known_error": "In our one test on a magnet of a 4d or 5d metal HSE06's gap was about 2 eV wider than the measured one, and in 44 magnetic insulators of 3d metals it missed by 0.7 eV on average."}, "notes": ["An atomic sphere holds only a third to three quarters of a 4d or 5d ion's spin.", "Coordinates of k are in the reciprocal axes of the conventional cell.", "The remaining notes are on the crystal's structure and ground state.", "The gap in r²SCAN+U may be too narrow, but a U on Mo or W can also open a gap in a crystal that is really a metal.", "r²SCAN+U can choose the wrong magnetic order, or give one to a crystal that really has none.", "A U can give moments to a compound with one d electron that really has none, as it does the metal SrVO₃, and VO₂, whose ions really pair."], "caution": "Some of these results are doubtful; see the notes after them.", "values": {"band_gap_eV": 2.22, "gap_type": "direct", "valence_top_at": "Γ", "conduction_bottom_at": "Γ", "least_direct_gap_eV": 2.22, "sizes_of_the_largest_moments_within_atomic_spheres_μB": {"Mo": 0.41}}, "structure": {"cell": {"a": 7.584, "b": 8.06, "c": 9.095, "alpha": 115.76, "beta": 91.69, "gamma": 91.23}, "sites": [["Ba", "1a", 0, 0, 0], ["Ba", "1a", 0.4867, 0.5164, 0.0462], ["Mg", "1a", 0.9116, 0.0634, 0.3701], ["Mo", "1a", 0.4595, 0.1164, 0.2662], ["Mo", "1a", 0.4675, 0.8885, 0.8271], ["Mo", "1a", 0.9633, 0.4264, 0.8384], ["Mo", "1a", 0.9726, 0.6508, 0.2564], ["Se", "1a", 0.1254, 0.4026, 0.4725], ["Se", "1a", 0.1357, 0.0264, 0.6439], ["Se", "1a", 0.6091, 0.1462, 0.6259], ["Se", "1a", 0.6147, 0.5708, 0.4628], ["O", "1a", 0, 0.8939, 0.4749], ["O", "1a", 0.157, 0.1884, 0.3122], ["O", "1a", 0.1862, 0.4091, 0.8707], ["O", "1a", 0.187, 0.5922, 0.2245], ["O", "1a", 0.1917, 0.8844, 0.7296], ["O", "1a", 0.3845, 0.8947, 0.2123], ["O", "1a", 0.405, 0.0758, 0.0247], ["O", "1a", 0.4056, 0.6986, 0.8556], ["O", "1a", 0.4563, 0.2043, 0.5155], ["O", "1a", 0.4809, 0.1268, 0.7666], ["O", "1a", 0.4625, 0.4122, 0.3271], ["O", "1a", 0.4806, 0.7496, 0.5688], ["O", "1a", 0.6983, 0.3601, 0.7485], ["O", "1a", 0.6932, 0.8973, 0.8502], ["O", "1a", 0.6995, 0.6499, 0.3311], ["O", "1a", 0.7005, 0.1255, 0.2718], ["O", "1a", 0.8771, 0.4536, 0.0358], ["O", "1a", 0.9175, 0.822, 0.1805], ["O", "1a", 0.9548, 0.6368, 0.8349], ["O", "1a", 0.9649, 0.4761, 0.3882], ["O", "1a", 0.9619, 0.1289, 0.7637], ["O", "1a", 0.9925, 0.3019, 0.5702]], "relaxed_in": "r²SCAN+U (U = 2.7 eV on Mo)", "starting_structure": "a calculated one from the Materials Project"}, "ground_state": {"method": "r²SCAN+U", "program": "dft", "energy_above_hull_meV_per_atom": 77, "band_gap_eV": 1.91, "magnetic_order": "ferromagnetic", "kind_of_order_is_decided_in_this_method": false}, "notes_on_the_results": {"notes": ["Both edges belong to the majority spin.", "The valence bands are as high at the zone-boundary point k = (0, 0.5, 0), to within 0.01 eV.", "HSE06 can hold up moments and open a false gap in a compound of a 4d or 5d metal that is really a metal, as many ruthenates and molybdates are.", "The remaining notes are on the crystal's structure and ground state.", "Another structure of this formula, one from the Materials Project in space group P1 too but with its atoms arranged differently, lies 8 meV per atom below the crystal.", "The magnetic order is undecided, since the lowest states are too close to rank with confidence."]}, "run_times": {"this_property": ["HSE06 single point with band energies, 2 runs (33 atoms, 18 k-points, bands at 7 k-points, spin-polarised): 1.8 to 2.0 min each on 32 vCPUs (AMD EPYC).", "PBEsol+U single point, 2 runs (33 atoms, 8 k-points, spin-polarised): 25 to 28 s each on 4 vCPUs (AMD EPYC).", "PBEsol+U search for the lowest filling of the orbitals (33 atoms, 8 k-points, spin-polarised, light settings): 4.0 min on 4 vCPUs (AMD EPYC).", "Together these used 2.3 vCPU-hours."]}}